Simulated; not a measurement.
{"formula": "Ir4Si5", "space_group": "P-4c2", "property": "Bader charges", "method": {"name": "r²SCAN, with Bader's analysis of the density", "program": "our DFT code", "known_error": "In our tests on over 100 crystals, our DFT code's and VASP's mean charges of an element differed by 0.01 e in the median, and by about 0.3 e at most, in perchlorates, where our DFT code's match a calculation with all the electrons."}, "notes": ["Sites are numbered by element in the order of the structure's list, and are given only where an element's atoms differ by 0.05 e or more.", "A Bader charge is not an oxidation state: in a salt it's usually smaller, and in an alloy it also counts how the atoms share the space.", "Our own script averages the atoms' charges, and gives any maximum of the density on a bond between two like atoms of a non-metal or metalloid to those atoms.", "The values leave out spin–orbit coupling.", "The remaining notes are on the crystal's structure and ground state.", "In an intermetallic compound, boride, carbide or silicide of a transition metal, the gap in r²SCAN can be too wide as well as too narrow."], "caution": "The crystal's structure or ground state is in some doubt; see the notes after the results.", "structure": {"cell": {"a": 5.478, "c": 17.833}, "sites": [["Ir", "2a", 0, 0, 0.25], ["Ir", "2c", 0, 0, 0], ["Ir", "4h", 0.5, 0.5, 0.1355], ["Ir", "4i", 0, 0.5, 0.0552], ["Ir", "4i", 0, 0.5, 0.323], ["Si", "4e", 0.3268, 0.3268, 0.25], ["Si", "8j", 0.1448, 0.2129, 0.6413], ["Si", "8j", 0.1915, 0.3444, 0.4432]], "relaxed_in": "r²SCAN", "starting_structure": "a guess, made by putting other elements into another crystal's structure, and relaxing or resizing it with learned potentials"}, "values": {"mean_charges_e": {"Ir": -1.53, "Si": 1.22}, "charges_of_unlike_sites_e": {"Ir1": -1.45, "Ir2": -1.53, "Ir3": -1.45, "Ir4": -1.6, "Ir5": -1.57, "Si1": 1.14, "Si2": 1.25, "Si3": 1.24}, "mean_basin_volumes_Å3": {"Ir": 20.6, "Si": 10.3}}, "ground_state": {"method": "r²SCAN", "program": "our DFT code", "energy_above_hull_meV_per_atom": 35, "magnetic_order": "none"}, "notes_on_the_results": {"notes": ["The remaining notes are on the crystal's structure and ground state.", "The crystal lies 35 meV per atom above another structure of this formula, one from the Materials Project in space group P2_1/m."]}, "run_times": {"this_property": ["Our DFT code, r²SCAN single point with Bader charges (36 atoms, 100 k-points): 2.2 min on 16 vCPUs (Intel Xeon)."]}}